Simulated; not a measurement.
{"series": "on hydroxylated α-Al₂O₃(0001), with 15.3 bridging OH per nm²: SiL₄ binds at O–H and loses L as HL", "what_changes": "the ligand L", "about": "These values are gathered from the members' own records, and the series may have further members that aren't given here. A pair of members is compared in the methods that have both. The methods disagree on it if two put it in opposite orders, each by more than any stated margin, and it's otherwise too close to tell if one is within that margin. Signs are counted likewise. A percentage is null where the mean size is within the margin. Agreement between methods doesn't show that they're right.", "quantities": [{"quantity": "the barrier from the lowest earlier minimum on the surface to the saddle, in eV", "methods_and_checks": ["Plane-wave PAW DFT on slabs in VASP 6.6.1, with no zero-point terms. A learned potential proposed the structures, r²SCAN+rVV10 converged them, and any other method is a single point on those. This sort of step missed our check against measurements. Against 4 measured apparent activation energies, of silanes with silica's OH and of water with Al–CH₃, with zero-point terms added, r²SCAN+rVV10 was off by 0.27 eV on average (31% of their mean size), and too low in 2. On the same structures the error was 0.26 eV (30%) in HSE06-D3(BJ), 0.28 eV (33%) in rev-vdW-DF2, 0.48 eV (56%) in RPBE. Of 5 differences over 0.3 eV between those cases, r²SCAN+rVV10 had the right sign in 3, and was off by 0.45 eV (55%) on average. One reference was measured in supercritical CO₂, and one is our slope through two measured rates. No barrier of a metal precursor, or on a nitride, was checked. As a rough test of energies, one molecule's ligand exchanges in r²SCAN+rVV10 released this share of a whole cycle's measured heat, which includes the film's condensation: 72% for Al₂O₃. These checks, and any counts of repeated searches, are from calculations in our DFT code, another code. On our DFT code's structures for 81 cases, VASP's barriers and energies differed from that code's by a mean 0.016 eV in r²SCAN+rVV10 (1.4% of their mean size), by 0.009 eV or less in HSE06-D3(BJ) and RPBE (under 1%), and by 0.031 eV in rev-vdW-DF2 (3%). In the 38 quickest of 64 cases that were repeated whole, r²SCAN+rVV10's values differed by a median 0.013 eV (1%). But three of those searches ended with another path or site, and had values up to fourfold, or 1.5 eV, apart. RPBE has no dispersion term, so can put a state that dispersion binds, as it does a large adsorbed molecule, far too high. The methods' agreement is therefore also counted without it."], "members": [{"member": "Br", "r²SCAN+rVV10": 1.01, "HSE06-D3(BJ)": 0.94, "rev-vdW-DF2": 0.91, "RPBE": 1.35}, {"member": "F", "note": "Its own record lists a doubt. A deeper minimum, in which a bond had already parted, isn't counted.", "r²SCAN+rVV10": 0.38, "HSE06-D3(BJ)": 0.38, "rev-vdW-DF2": 0.36, "RPBE": 0.39}, {"member": "I", "r²SCAN+rVV10": 1.34, "HSE06-D3(BJ)": 1.23, "rev-vdW-DF2": 1.2, "RPBE": 1.65}, {"member": "Me", "r²SCAN+rVV10": 2.36, "HSE06-D3(BJ)": 2.37, "rev-vdW-DF2": 2.29, "RPBE": 3.14}, {"member": "NCO", "r²SCAN+rVV10": 0.82, "HSE06-D3(BJ)": 0.77, "rev-vdW-DF2": 0.72, "RPBE": 0.97}, {"member": "NMe₂", "r²SCAN+rVV10": 2.6, "HSE06-D3(BJ)": 2.71, "rev-vdW-DF2": 2.48, "RPBE": 3.71}, {"member": "OMe", "r²SCAN+rVV10": 0.74, "HSE06-D3(BJ)": 0.77, "rev-vdW-DF2": 0.59, "RPBE": 1.34}], "agreement": {"margin": 0.03, "all methods but RPBE": {"on_each_member's_sign": {"agree": 7, "disagree": 0}, "on_each_pair's_order": {"agree": 20, "disagree": 0, "too_close_to_tell": 1}}, "all methods": {"on_each_member's_sign": {"agree": 7, "disagree": 0}, "on_each_pair's_order": {"agree": 19, "disagree": 1, "too_close_to_tell": 1}}, "HSE06-D3(BJ) against r²SCAN+rVV10": {"on_each_member's_sign": {"agree": 7, "disagree": 0}, "on_each_pair's_order": {"agree": 20, "disagree": 0, "too_close_to_tell": 1}, "mean_difference": -0.0114, "mean_absolute_difference_as_percent_of_the_mean_size": 4.1, "mean_absolute_difference_in_changes_between_members_as_percent_of_their_mean_size": 8.8}, "rev-vdW-DF2 against r²SCAN+rVV10": {"on_each_member's_sign": {"agree": 7, "disagree": 0}, "on_each_pair's_order": {"agree": 21, "disagree": 0}, "mean_difference": -0.1, "mean_absolute_difference_as_percent_of_the_mean_size": 7.6, "mean_absolute_difference_in_changes_between_members_as_percent_of_their_mean_size": 5.3}, "RPBE against r²SCAN+rVV10": {"on_each_member's_sign": {"agree": 7, "disagree": 0}, "on_each_pair's_order": {"agree": 19, "disagree": 1, "too_close_to_tell": 1}, "mean_difference": 0.471, "mean_absolute_difference_as_percent_of_the_mean_size": 35.7, "mean_absolute_difference_in_changes_between_members_as_percent_of_their_mean_size": 46.5}}}, {"quantity": "the largest rise on the whole way from the reactants to the products, any desorption included, in eV", "methods_and_checks": ["Plane-wave PAW DFT on slabs in VASP 6.6.1, with no zero-point terms. A learned potential proposed the structures, r²SCAN+rVV10 converged them, and any other method is a single point on those. This sort of step missed our check against measurements. Against 4 measured apparent activation energies, of silanes with silica's OH and of water with Al–CH₃, with zero-point terms added, r²SCAN+rVV10 was off by 0.27 eV on average (31% of their mean size), and too low in 2. On the same structures the error was 0.26 eV (30%) in HSE06-D3(BJ), 0.28 eV (33%) in rev-vdW-DF2, 0.48 eV (56%) in RPBE. Of 5 differences over 0.3 eV between those cases, r²SCAN+rVV10 had the right sign in 3, and was off by 0.45 eV (55%) on average. One reference was measured in supercritical CO₂, and one is our slope through two measured rates. No barrier of a metal precursor, or on a nitride, was checked. As a rough test of energies, one molecule's ligand exchanges in r²SCAN+rVV10 released this share of a whole cycle's measured heat, which includes the film's condensation: 72% for Al₂O₃. These checks, and any counts of repeated searches, are from calculations in our DFT code, another code. On our DFT code's structures for 81 cases, VASP's barriers and energies differed from that code's by a mean 0.016 eV in r²SCAN+rVV10 (1.4% of their mean size), by 0.009 eV or less in HSE06-D3(BJ) and RPBE (under 1%), and by 0.031 eV in rev-vdW-DF2 (3%). In the 38 quickest of 64 cases that were repeated whole, r²SCAN+rVV10's values differed by a median 0.013 eV (1%). But three of those searches ended with another path or site, and had values up to fourfold, or 1.5 eV, apart. RPBE has no dispersion term, so can put a state that dispersion binds, as it does a large adsorbed molecule, far too high. The methods' agreement is therefore also counted without it."], "members": [{"member": "Br", "r²SCAN+rVV10": 1.01, "HSE06-D3(BJ)": 0.94, "rev-vdW-DF2": 0.91, "RPBE": 1.59}, {"member": "F", "note": "Its own record lists a doubt. A deeper minimum, in which a bond had already parted, isn't counted.", "r²SCAN+rVV10": 0.83, "HSE06-D3(BJ)": 0.71, "rev-vdW-DF2": 0.76, "RPBE": 0.72}, {"member": "I", "r²SCAN+rVV10": 1.34, "HSE06-D3(BJ)": 1.23, "rev-vdW-DF2": 1.2, "RPBE": 1.91}, {"member": "Me", "r²SCAN+rVV10": 2.36, "HSE06-D3(BJ)": 2.37, "rev-vdW-DF2": 2.3, "RPBE": 3.36}, {"member": "NCO", "r²SCAN+rVV10": 0.82, "HSE06-D3(BJ)": 0.77, "rev-vdW-DF2": 0.72, "RPBE": 1.3}, {"member": "NMe₂", "r²SCAN+rVV10": 2.6, "HSE06-D3(BJ)": 2.71, "rev-vdW-DF2": 2.48, "RPBE": 4.35}, {"member": "OMe", "r²SCAN+rVV10": 0.75, "HSE06-D3(BJ)": 0.77, "rev-vdW-DF2": 0.71, "RPBE": 1.76}], "agreement": {"margin": 0.03, "all methods but RPBE": {"on_each_member's_sign": {"agree": 7, "disagree": 0}, "on_each_pair's_order": {"agree": 18, "disagree": 2, "too_close_to_tell": 1}}, "all methods": {"on_each_member's_sign": {"agree": 7, "disagree": 0}, "on_each_pair's_order": {"agree": 17, "disagree": 4}}, "HSE06-D3(BJ) against r²SCAN+rVV10": {"on_each_member's_sign": {"agree": 7, "disagree": 0}, "on_each_pair's_order": {"agree": 18, "disagree": 1, "too_close_to_tell": 2}, "mean_difference": -0.03, "mean_absolute_difference_as_percent_of_the_mean_size": 5.0, "mean_absolute_difference_in_changes_between_members_as_percent_of_their_mean_size": 11.3}, "rev-vdW-DF2 against r²SCAN+rVV10": {"on_each_member's_sign": {"agree": 7, "disagree": 0}, "on_each_pair's_order": {"agree": 19, "disagree": 0, "too_close_to_tell": 2}, "mean_difference": -0.09, "mean_absolute_difference_as_percent_of_the_mean_size": 6.5, "mean_absolute_difference_in_changes_between_members_as_percent_of_their_mean_size": 4.9}, "RPBE against r²SCAN+rVV10": {"on_each_member's_sign": {"agree": 7, "disagree": 0}, "on_each_pair's_order": {"agree": 17, "disagree": 3, "too_close_to_tell": 1}, "mean_difference": 0.754, "mean_absolute_difference_as_percent_of_the_mean_size": 56.6, "mean_absolute_difference_in_changes_between_members_as_percent_of_their_mean_size": 77.4}}}, {"quantity": "the saddle's energy from the gas, in eV", "methods_and_checks": ["Plane-wave PAW DFT on slabs in VASP 6.6.1, with no zero-point terms. A learned potential proposed the structures, r²SCAN+rVV10 converged them, and any other method is a single point on those. This sort of step missed our check against measurements. Against 4 measured apparent activation energies, of silanes with silica's OH and of water with Al–CH₃, with zero-point terms added, r²SCAN+rVV10 was off by 0.27 eV on average (31% of their mean size), and too low in 2. On the same structures the error was 0.26 eV (30%) in HSE06-D3(BJ), 0.28 eV (33%) in rev-vdW-DF2, 0.48 eV (56%) in RPBE. Of 5 differences over 0.3 eV between those cases, r²SCAN+rVV10 had the right sign in 3, and was off by 0.45 eV (55%) on average. One reference was measured in supercritical CO₂, and one is our slope through two measured rates. No barrier of a metal precursor, or on a nitride, was checked. As a rough test of energies, one molecule's ligand exchanges in r²SCAN+rVV10 released this share of a whole cycle's measured heat, which includes the film's condensation: 72% for Al₂O₃. These checks, and any counts of repeated searches, are from calculations in our DFT code, another code. On our DFT code's structures for 81 cases, VASP's barriers and energies differed from that code's by a mean 0.016 eV in r²SCAN+rVV10 (1.4% of their mean size), by 0.009 eV or less in HSE06-D3(BJ) and RPBE (under 1%), and by 0.031 eV in rev-vdW-DF2 (3%). In the 38 quickest of 64 cases that were repeated whole, r²SCAN+rVV10's values differed by a median 0.013 eV (1%). But three of those searches ended with another path or site, and had values up to fourfold, or 1.5 eV, apart. RPBE has no dispersion term, so can put a state that dispersion binds, as it does a large adsorbed molecule, far too high. The methods' agreement is therefore also counted without it."], "members": [{"member": "Br", "r²SCAN+rVV10": 0.49, "HSE06-D3(BJ)": 0.23, "rev-vdW-DF2": 0.42, "RPBE": 1.59}, {"member": "F", "note": "Its own record lists a doubt. A deeper minimum, in which a bond had already parted, isn't counted.", "r²SCAN+rVV10": -0.49, "HSE06-D3(BJ)": -0.41, "rev-vdW-DF2": -0.41, "RPBE": 0.72}, {"member": "I", "r²SCAN+rVV10": 0.73, "HSE06-D3(BJ)": 0.32, "rev-vdW-DF2": 0.59, "RPBE": 1.91}, {"member": "Me", "r²SCAN+rVV10": 1.92, "HSE06-D3(BJ)": 1.84, "rev-vdW-DF2": 1.89, "RPBE": 3.36}, {"member": "NCO", "r²SCAN+rVV10": -0.17, "HSE06-D3(BJ)": -0.27, "rev-vdW-DF2": -0.11, "RPBE": 1.3}, {"member": "NMe₂", "r²SCAN+rVV10": 1.71, "HSE06-D3(BJ)": 1.76, "rev-vdW-DF2": 1.7, "RPBE": 4.35}, {"member": "OMe", "r²SCAN+rVV10": -0.14, "HSE06-D3(BJ)": -0.12, "rev-vdW-DF2": -0.17, "RPBE": 1.76}], "agreement": {"margin": 0.03, "all methods but RPBE": {"on_each_member's_sign": {"agree": 7, "disagree": 0}, "on_each_pair's_order": {"agree": 20, "disagree": 1}}, "all methods": {"on_each_member's_sign": {"agree": 4, "disagree": 3}, "on_each_pair's_order": {"agree": 18, "disagree": 3}}, "HSE06-D3(BJ) against r²SCAN+rVV10": {"on_each_member's_sign": {"agree": 7, "disagree": 0}, "on_each_pair's_order": {"agree": 20, "disagree": 0, "too_close_to_tell": 1}, "mean_difference": -0.1, "mean_absolute_difference_as_percent_of_the_mean_size": 17.7, "mean_absolute_difference_in_changes_between_members_as_percent_of_their_mean_size": 18.6}, "rev-vdW-DF2 against r²SCAN+rVV10": {"on_each_member's_sign": {"agree": 7, "disagree": 0}, "on_each_pair's_order": {"agree": 20, "disagree": 0, "too_close_to_tell": 1}, "mean_difference": -0.02, "mean_absolute_difference_as_percent_of_the_mean_size": 7.4, "mean_absolute_difference_in_changes_between_members_as_percent_of_their_mean_size": 7.9}, "RPBE against r²SCAN+rVV10": {"on_each_member's_sign": {"agree": 4, "disagree": 3}, "on_each_pair's_order": {"agree": 18, "disagree": 2, "too_close_to_tell": 1}, "mean_difference": 1.56, "mean_absolute_difference_as_percent_of_the_mean_size": 193.6, "mean_absolute_difference_in_changes_between_members_as_percent_of_their_mean_size": 53.3}}}, {"quantity": "the adsorption energy, in eV", "methods_and_checks": ["Plane-wave PAW DFT on slabs in VASP 6.6.1, with no zero-point terms. A learned potential proposed the structures, r²SCAN+rVV10 converged them, and any other method is a single point on those. This sort of step missed our check against measurements. Against 4 measured apparent activation energies, of silanes with silica's OH and of water with Al–CH₃, with zero-point terms added, r²SCAN+rVV10 was off by 0.27 eV on average (31% of their mean size), and too low in 2. On the same structures the error was 0.26 eV (30%) in HSE06-D3(BJ), 0.28 eV (33%) in rev-vdW-DF2, 0.48 eV (56%) in RPBE. Of 5 differences over 0.3 eV between those cases, r²SCAN+rVV10 had the right sign in 3, and was off by 0.45 eV (55%) on average. One reference was measured in supercritical CO₂, and one is our slope through two measured rates. No barrier of a metal precursor, or on a nitride, was checked. As a rough test of energies, one molecule's ligand exchanges in r²SCAN+rVV10 released this share of a whole cycle's measured heat, which includes the film's condensation: 72% for Al₂O₃. These checks, and any counts of repeated searches, are from calculations in our DFT code, another code. On our DFT code's structures for 81 cases, VASP's barriers and energies differed from that code's by a mean 0.016 eV in r²SCAN+rVV10 (1.4% of their mean size), by 0.009 eV or less in HSE06-D3(BJ) and RPBE (under 1%), and by 0.031 eV in rev-vdW-DF2 (3%). In the 38 quickest of 64 cases that were repeated whole, r²SCAN+rVV10's values differed by a median 0.013 eV (1%). But three of those searches ended with another path or site, and had values up to fourfold, or 1.5 eV, apart. RPBE has no dispersion term, so can put a state that dispersion binds, as it does a large adsorbed molecule, far too high. The methods' agreement is therefore also counted without it."], "members": [{"member": "Br", "r²SCAN+rVV10": -0.52, "HSE06-D3(BJ)": -0.72, "rev-vdW-DF2": -0.49, "RPBE": 0.25}, {"member": "F", "note": "Its own record lists a doubt. In its adsorbed state a bond of the surface's own has already changed. A deeper minimum, in which a bond had already parted, isn't counted.", "r²SCAN+rVV10": -0.9, "HSE06-D3(BJ)": -0.84, "rev-vdW-DF2": -0.77, "RPBE": 0.41}, {"member": "I", "r²SCAN+rVV10": -0.62, "HSE06-D3(BJ)": -0.92, "rev-vdW-DF2": -0.6, "RPBE": 0.26}, {"member": "Me", "r²SCAN+rVV10": -0.44, "HSE06-D3(BJ)": -0.53, "rev-vdW-DF2": -0.4, "RPBE": 0.22}, {"member": "NCO", "r²SCAN+rVV10": -0.99, "HSE06-D3(BJ)": -1.04, "rev-vdW-DF2": -0.83, "RPBE": 0.33}, {"member": "NMe₂", "r²SCAN+rVV10": -0.88, "HSE06-D3(BJ)": -0.95, "rev-vdW-DF2": -0.78, "RPBE": 0.64}, {"member": "OMe", "r²SCAN+rVV10": -0.87, "HSE06-D3(BJ)": -0.89, "rev-vdW-DF2": -0.76, "RPBE": 0.43}], "agreement": {"margin": 0.03, "all methods but RPBE": {"on_each_member's_sign": {"agree": 7, "disagree": 0}, "on_each_pair's_order": {"agree": 15, "disagree": 1, "too_close_to_tell": 5}}, "all methods": {"on_each_member's_sign": {"agree": 0, "disagree": 7}, "on_each_pair's_order": {"agree": 3, "disagree": 15, "too_close_to_tell": 3}}, "HSE06-D3(BJ) against r²SCAN+rVV10": {"on_each_member's_sign": {"agree": 7, "disagree": 0}, "on_each_pair's_order": {"agree": 15, "disagree": 1, "too_close_to_tell": 5}, "mean_difference": -0.0957, "mean_absolute_difference_as_percent_of_the_mean_size": 15.1, "mean_absolute_difference_in_changes_between_members_as_percent_of_their_mean_size": 55.4}, "rev-vdW-DF2 against r²SCAN+rVV10": {"on_each_member's_sign": {"agree": 7, "disagree": 0}, "on_each_pair's_order": {"agree": 18, "disagree": 0, "too_close_to_tell": 3}, "mean_difference": 0.0843, "mean_absolute_difference_as_percent_of_the_mean_size": 11.3, "mean_absolute_difference_in_changes_between_members_as_percent_of_their_mean_size": 25.8}, "RPBE against r²SCAN+rVV10": {"on_each_member's_sign": {"agree": 0, "disagree": 7}, "on_each_pair's_order": {"agree": 3, "disagree": 13, "too_close_to_tell": 5}, "mean_difference": 1.11, "mean_absolute_difference_as_percent_of_the_mean_size": 148.7, "mean_absolute_difference_in_changes_between_members_as_percent_of_their_mean_size": 153.9}}}, {"quantity": "the reaction energy, in eV", "methods_and_checks": ["Plane-wave PAW DFT on slabs in VASP 6.6.1, with no zero-point terms. A learned potential proposed the structures, r²SCAN+rVV10 converged them, and any other method is a single point on those. This sort of step missed our check against measurements. Against 4 measured apparent activation energies, of silanes with silica's OH and of water with Al–CH₃, with zero-point terms added, r²SCAN+rVV10 was off by 0.27 eV on average (31% of their mean size), and too low in 2. On the same structures the error was 0.26 eV (30%) in HSE06-D3(BJ), 0.28 eV (33%) in rev-vdW-DF2, 0.48 eV (56%) in RPBE. Of 5 differences over 0.3 eV between those cases, r²SCAN+rVV10 had the right sign in 3, and was off by 0.45 eV (55%) on average. One reference was measured in supercritical CO₂, and one is our slope through two measured rates. No barrier of a metal precursor, or on a nitride, was checked. As a rough test of energies, one molecule's ligand exchanges in r²SCAN+rVV10 released this share of a whole cycle's measured heat, which includes the film's condensation: 72% for Al₂O₃. These checks, and any counts of repeated searches, are from calculations in our DFT code, another code. On our DFT code's structures for 81 cases, VASP's barriers and energies differed from that code's by a mean 0.016 eV in r²SCAN+rVV10 (1.4% of their mean size), by 0.009 eV or less in HSE06-D3(BJ) and RPBE (under 1%), and by 0.031 eV in rev-vdW-DF2 (3%). In the 38 quickest of 64 cases that were repeated whole, r²SCAN+rVV10's values differed by a median 0.013 eV (1%). But three of those searches ended with another path or site, and had values up to fourfold, or 1.5 eV, apart. RPBE has no dispersion term, so can put a state that dispersion binds, as it does a large adsorbed molecule, far too high. The methods' agreement is therefore also counted without it."], "members": [{"member": "Br", "r²SCAN+rVV10": -0.5, "HSE06-D3(BJ)": -0.72, "rev-vdW-DF2": -0.47, "RPBE": 0.41}, {"member": "F", "note": "Its own record lists a doubt. A deeper minimum, in which a bond had already parted, isn't counted.", "r²SCAN+rVV10": -0.25, "HSE06-D3(BJ)": -0.34, "rev-vdW-DF2": -0.2, "RPBE": 0.37}, {"member": "I", "note": "In RPBE another of its products lies lower.", "r²SCAN+rVV10": -0.61, "HSE06-D3(BJ)": -0.98, "rev-vdW-DF2": -0.6, "RPBE": 0.85}, {"member": "Me", "r²SCAN+rVV10": -1.2, "HSE06-D3(BJ)": -1.24, "rev-vdW-DF2": -1.08, "RPBE": -0.14}, {"member": "NCO", "r²SCAN+rVV10": -1.14, "HSE06-D3(BJ)": -1.21, "rev-vdW-DF2": -0.99, "RPBE": 0.36}, {"member": "NMe₂", "r²SCAN+rVV10": -0.6, "HSE06-D3(BJ)": -0.69, "rev-vdW-DF2": -0.49, "RPBE": 0.97}, {"member": "OMe", "r²SCAN+rVV10": -0.65, "HSE06-D3(BJ)": -0.8, "rev-vdW-DF2": -0.61, "RPBE": 0.42}], "agreement": {"margin": 0.03, "all methods but RPBE": {"on_each_member's_sign": {"agree": 7, "disagree": 0}, "on_each_pair's_order": {"agree": 17, "disagree": 1, "too_close_to_tell": 3}}, "all methods": {"on_each_member's_sign": {"agree": 1, "disagree": 6}, "on_each_pair's_order": {"agree": 10, "disagree": 7, "too_close_to_tell": 4}}, "HSE06-D3(BJ) against r²SCAN+rVV10": {"on_each_member's_sign": {"agree": 7, "disagree": 0}, "on_each_pair's_order": {"agree": 17, "disagree": 1, "too_close_to_tell": 3}, "mean_difference": -0.147, "mean_absolute_difference_as_percent_of_the_mean_size": 20.8, "mean_absolute_difference_in_changes_between_members_as_percent_of_their_mean_size": 32.3}, "rev-vdW-DF2 against r²SCAN+rVV10": {"on_each_member's_sign": {"agree": 7, "disagree": 0}, "on_each_pair's_order": {"agree": 18, "disagree": 0, "too_close_to_tell": 3}, "mean_difference": 0.0729, "mean_absolute_difference_as_percent_of_the_mean_size": 10.3, "mean_absolute_difference_in_changes_between_members_as_percent_of_their_mean_size": 16.0}, "RPBE against r²SCAN+rVV10": {"on_each_member's_sign": {"agree": 1, "disagree": 6}, "on_each_pair's_order": {"agree": 12, "disagree": 6, "too_close_to_tell": 3}, "mean_difference": 1.17, "mean_absolute_difference_as_percent_of_the_mean_size": 165.5, "mean_absolute_difference_in_changes_between_members_as_percent_of_their_mean_size": 106.0}}}]}